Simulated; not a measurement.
{"formula": "La2FeAgC", "space_group": "P4/mmm", "property": "optical response and colour of a metal", "method": {"name": "r²SCAN", "program": "dft", "known_error": "In our tests on 21 metals, its reflectance near 633 nm missed the measured one by 4 percentage points in the median, but by 19 to 28 in copper, TiN and AuAl₂, and in an earlier test by 38 in VN."}, "notes": ["The spectrum is that of independent particles, without local fields or spin–orbit coupling. The free electrons' damping isn't calculated, but taken as 0.1 eV. The transitions between bands are smeared by 0.1 eV, and their lifetimes, which would smooth peaks and dips, are left out.", "A reflectance is a flat surface's at normal incidence, and the colour is that of its mirror reflection in daylight. They and ε are means over polarisations. The film is free-standing and has that mean ε, and the sunlight is AM1.5G. The sphere is far smaller than the wavelength, and a value for a range is a mean over photon energy.", "r²SCAN puts the filled d bands of Ag too high, so any transitions from them begin too low, in a true metal by some tenths of an eV. These are the figures of the magnetic order that is given, and can change much with that order. The plasma energy and colour can be far off if the moments are false. r²SCAN misplaces the f levels of La, so the transitions from or to them are unreliable.", "The lowest plasmon is taken as the first energy at which ε₁ rises through zero with an ε₂ under 2, or under 5 if that zero is sharp. The strongest peak of energy loss can lie far higher. Over 8 eV ε₁ often grazes zero, so the plasmon can be many eV wide, and another zero could have counted. Its energy hasn't been tested against measurement.", "The remaining notes are on the crystal's structure and ground state.", "r²SCAN puts the magnetic metals Cr, Fe and Co too low in energy beside many of their compounds, so one that has been made can seem unstable, most of all where that element is among its competing phases.", "r²SCAN can give a metal moments that are too large, or that the real one lacks, and can choose the wrong order."], "values": {"unscreened_plasma_energy_of_free_electrons_eV": 2.43, "least_unscreened_plasma_energy_over_polarisations_eV": 2.37, "polarisation_of_plasmon_and_onset": "none, as they are those of the mean ε", "lowest_plasmon_eV": 11.15, "interband_onset_eV": null, "reflectance_percent": {"450 nm": 48, "550 nm": 50, "633 nm": 48, "650 nm": 48}, "permittivity_at_633_nm": {"ε1": 2.1, "ε2": 16}, "interband_ε2": {"0.5 eV": 54, "0.75 eV": 36, "1 eV": 23, "1.25 eV": 17, "1.5 eV": 16, "2 eV": 16, "3 eV": 8.0, "5 eV": 6.5}, "colour_CIELAB": {"L*": 76, "a*": -3, "b*": 1, "C*": 4}, "sunlight_absorbed_by_an_opaque_piece_percent": 48, "daylight_through_a_10_nm_film_percent": 28, "width_of_hyperbolic_range_eV": 0.0, "absorption_of_a_small_sphere_in_water_um2_per_um3": {"400 to 700 nm": 21, "700 to 1350 nm": 7.6}, "mean_interband_ε2_from_800_to_2500_nm": 27}, "structure": {"cell": {"a": 5.385, "c": 3.777}, "sites": [["La", "2e", 0, 0.5, 0.5], ["Fe", "1a", 0, 0, 0], ["Ag", "1c", 0.5, 0.5, 0], ["C", "1b", 0, 0, 0.5]], "relaxed_in": "r²SCAN", "starting_structure": "a calculated one from the Open Quantum Materials Database"}, "ground_state": {"method": "r²SCAN", "program": "dft", "energy_above_hull_meV_per_atom": 22, "magnetic_order": "antiferromagnetic"}, "notes_on_the_results": {"notes": ["The free electrons' plasma energy is 2.43 eV (2.5 across c and 2.4 along c). The mean ε₁ first rises through zero at 1.24 eV, but with an ε₂ of 17 that is too damped to count as a plasmon. The lowest zero that is sharp, or has little loss, is the plasmon at 11.15 eV.", "The mean ε₂ of the transitions between bands is already over 1 at 0.3 eV, the lowest energy that is looked at, so no onset is given. A clear window, in which it stays under 1 just above the plasmon, is looked for only where the plasmon lies under 5 eV.", "At 633 nm, depending on the polarisation, it reflects 47% across c and 51% along c, a contrast of 4 points.", "The absorption of a small sphere of it in water has no strong, clear peak between 0.5 and 5 eV, but rises to 57 μm² per μm³ by 5 eV. The sphere's plasmon needs ε₁ near −3.5 and a small ε₂.", "From 5.59 eV to 6.36 eV, ε₁ is negative for one polarisation and positive for another, and that is the widest of several such stretches. But to count as hyperbolic it has to be larger in size than ε₂ in both, and no such range is 0.05 eV wide. Within that stretch it comes nearest at 5.82 eV, where ε is 0.96 + 4.6i across c and −1.1 + 5.1i along c."]}, "run_times": {"this_property": ["r²SCAN single point with independent-particle optics (10 atoms, 392 k-points, 196-point k-mesh for the optics, 183 bands, k·p interpolation between the k-points, spin-polarised): 60 s on 16 vCPUs (AMD EPYC)."]}}